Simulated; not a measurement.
{"formula": "CsZn2In2F7", "space_group": "R32", "property": "spin–orbit splittings at the band edges", "method": {"name": "r²SCAN with spin–orbit coupling", "program": "dft", "known_error": "In our tests on 11 semiconductors with no atom heavier than tellurium, r²SCAN's split-off energies were typically 5% under the measured ones (in Carrier and Wei, arXiv:cond-mat/0403409), while its gaps are usually too narrow, and its spin splittings have had only one test against measurement (Sakano et al., arXiv:1205.3005)."}, "notes": ["The bands, and so the gap, were made self-consistent with spin–orbit coupling, with no atom moved.", "Coordinates of k are in the reciprocal axes of the conventional cell.", "The remaining notes are on the crystal's structure and ground state.", "The gap of a halide in r²SCAN is typically 25 to 35% too narrow, by our tests."], "values": {"r²SCAN_gap_without_the_coupling_eV": 1.84, "r²SCAN_gap_with_the_coupling_eV": 1.84, "valence_top_at": "Γ", "conduction_bottom_at": "near k = (0.33, 0.33, 0)", "valence_spin_splitting_meV": 0, "valence_spin_splitting_coefficient_α_eV_Å": "under 0.05", "conduction_spin_splitting_meV": 0}, "structure": {"cell": {"a": 5.997, "c": 23.556}, "sites": [["Cs", "3a", 0, 0, 0], ["Zn", "6c", 0, 0, 0.4183], ["In", "6c", 0, 0, 0.2023], ["F", "3b", 0, 0, 0.5], ["F", "18f", 0.0163, 0.4698, 0.9344]], "relaxed_in": "r²SCAN", "starting_structure": "a calculated one from the Alexandria database"}, "ground_state": {"method": "r²SCAN", "program": "dft", "energy_above_hull_meV_per_atom": 94, "magnetic_order": "none"}, "notes_on_the_results": {"notes": ["Without the coupling, neither edge is a threefold level that lies clear of the other bands, so no split-off energy is given.", "Spins at the valence edge: the band's two branches lie within 1 meV of each other. Near Γ they have no splitting that is linear in k, or one with a coefficient under 0.05 eV Å.", "Spins at the conduction edge: the band's two branches lie within 1 meV of each other. The edge is a valley away from the k-points at which time reversal makes them meet, so it has no linear coefficient."]}, "run_times": {"this_property": ["r²SCAN+SOC single point with band energies (12 atoms, 49 k-points, with a search for the band edges over many further k-points): 51 s on 16 vCPUs (Intel Xeon)."]}}